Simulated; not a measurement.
{"formula": "Sr2Pd3Al4Si", "space_group": "P-4m2", "property": "electric field gradients and quadrupole couplings", "method": {"name": "r²SCAN", "program": "our DFT code", "known_error": "In our tests on 74 crystals, 83 quadrupole couplings of various elements lay typically 10% from the measured ones, and within 25% four times in five, though small ones can be far off."}, "notes": ["The gradients are for atoms at rest. Vzz is the tensor's principal value of largest size. A coupling is the size of eQVzz/h, for the isotope's tabulated quadrupole moment Q (Stone, IAEA, INDC(NDS)-0833, 2021). A site's number counts its element's sites in the structure's order."], "caution": "Some of these results are doubtful; see the notes after them.", "structure": {"cell": {"a": 4.344, "c": 10.588}, "sites": [["Sr", "2g", 0, 0.5, 0.246], ["Pd", "1a", 0, 0, 0], ["Pd", "2g", 0, 0.5, 0.6261], ["Al", "1c", 0.5, 0.5, 0.5], ["Al", "1d", 0, 0, 0.5], ["Al", "2g", 0, 0.5, 0.8693], ["Si", "1b", 0.5, 0.5, 0]], "relaxed_in": "r²SCAN", "starting_structure": "a calculated one from the Alexandria database"}, "values": {"sites": {"Sr": {"Vzz_1e21_V_per_m2": 2.78, "asymmetry": 0.87, "isotope": "87Sr", "quadrupole_coupling_size_MHz": 20.5, "highest_NQR_line_MHz": 3.19}, "Pd1": {"Vzz_1e21_V_per_m2": null}, "Pd2": {"Vzz_1e21_V_per_m2": -3.44, "asymmetry": 0.11, "isotope": "105Pd", "quadrupole_coupling_size_MHz": 54.9, "highest_NQR_line_MHz": 16.4}, "Al1": {"Vzz_1e21_V_per_m2": 0.03}, "Al2": {"Vzz_1e21_V_per_m2": 0.1, "asymmetry": 0.0, "Vzz_axis": "along c", "isotope": "27Al", "quadrupole_coupling_size_MHz": 0.37, "highest_NQR_line_MHz": 0.111}, "Al3": {"Vzz_1e21_V_per_m2": -0.78, "asymmetry": 0.78, "Vzz_axis": "along c (towards a neighbouring Pd)", "isotope": "27Al", "quadrupole_coupling_size_MHz": 2.75, "highest_NQR_line_MHz": 0.754}, "Si": {"Vzz_1e21_V_per_m2": -4.19, "asymmetry": 0.0}}}, "ground_state": {"method": "r²SCAN", "program": "our DFT code", "energy_above_hull_meV_per_atom": 93, "magnetic_order": "none"}, "notes_on_the_results": {"notes": ["In 10²¹ V/m², Vzz comes out as +0.33 (asymmetry 0.00) at Pd1. That isn't given as a value, since it changes much with the k-points.", "At Al1, a coarser mesh of k-points changes the gradient by 61%.", "At Al2, a coarser mesh of k-points changes the gradient by 28%.", "By Löwdin's projections, Al1's p orbital along the axis of Vzz holds 0.72 electrons, and the two across it 0.69 each on average; Al2's p orbital along the axis of Vzz holds 0.71 electrons, and the two across it 0.69 each on average; Al3's p orbital along the axis of Vzz holds 0.74 electrons, and the two across it 0.71 each on average. These counts move charge from anions to cations, so they compare only between sites with like neighbours, and to about 0.03 electron. In our tests an imbalance of under 0.2 electron followed the gradient poorly.", "The gradient at Pd2 is what is left of large parts that cancel. In our repeats of gradients over 0.3 × 10²¹ V/m² that passed our other checks, our DFT code's and VASP's sizes differed by over a quarter at 3 of 36 sites of Pd and 12 of 55 of Pt.", "At Sr, Pd2 and Si, a coarser mesh of k-points may change the gradient by up to a quarter, or by 0.04 × 10²¹ V/m² where it is small.", "At Al1 the asymmetry comes out as 0.00, with Vzz along c, and 27Al's coupling and highest NQR line as 0.101 and 0.03 MHz. Only Vzz is given as a value, and it shows only that the gradient is near zero, since in a metal so small a one may be mostly the k-mesh's noise.", "Where the asymmetry is near 1, Vzz's sign and axis say little."]}, "run_times": {"this_property": ["Our DFT code, r²SCAN single point with electric field gradients, 2 runs (10 atoms): 11 s (968 k-points) and 17 s (1,960 k-points) on 16 vCPUs (AMD EPYC).", "Our DFT code, r²SCAN single point (10 atoms, 432 k-points): 15 s on 4 vCPUs (AMD EPYC).", "Together these used 8.5 vCPU-minutes."]}}